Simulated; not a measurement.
{"title": "Selective deposition: binding and first reactions of benzaldehyde on bare Cu(111)", "notation": "A star marks what is bound to the surface.", "series": [{"series": "Selective deposition: benzaldehyde on each surface", "what_changes": "the surface"}, {"series": "Selective deposition: each inhibitor on bare Cu(111)", "what_changes": "the inhibitor"}], "method": {"slab": "The slab was cut from the bulk crystal, with 4 atomic layers. The lowest 2 are held at the bulk's places. For this record DFT relaxed all but the 32 held atoms of the slab's 64 (Cu₆₄), in a periodic cell of 10.07 by 10.07 Å at 120° (0.88 nm²) that is 27.5 Å high.", "dft": "Plane-wave PAW DFT, with a cutoff of 540 eV (around which the plane waves fade out), a 4×4 mesh of k-points shifted from Γ by 0.5 and 0.5 of a step, Gaussian smearing of 0.2 eV and a dipole correction. Each gas is one molecule in a box, at the same cutoff. Structures were converged on r²SCAN+rVV10's own forces, to 0.03 eV/Å unless a doubt says otherwise, by our optimiser, in which a learned potential only chooses the next point. Each energy is then a single point with a search for lower electronic states, magnetic ones included. The values in optB88-vdW, rev-vdW-DF2 and RPBE are such single points on r²SCAN+rVV10's structures, and not those methods' own minima or saddles. RPBE has no dispersion term, so can put a state that dispersion binds, as it does a large adsorbed molecule, far too high.", "search_for_poses": "Poses of the whole molecule were proposed by the learned potential PET-MAD-S 1.6.0 and another learned potential, from 240 starts and by brief heating. DFT relaxed 6 of the lowest. The bound state is the lowest that stayed whole, of those and of the reactions' own starts, and a lower one may exist.", "search_for_reactions": "The sorts of reaction were chosen by rule, from the molecule's groups and the face's sites. Each was searched with the potential PET-MAD (PET-MAD-S 1.6, learned from r²SCAN without spin), with D3(BJ) added, from many docked starts at a few sites of each kind and from the lowest poses, by climbing from half-made bonds and by driving them. DFT followed the likeliest paths of the likeliest sorts, going by their tops and by how firmly their products are held. A product is its own path's, and a lower one may lie at another site. A saddle has a negative curvature in DFT, and was followed down on both sides. No barrier was searched for between the gas, the bound state and a path's own start. A lower path, or another reaction altogether, may exist.", "warnings": "The optimiser's points go through the program's interface for dynamics, which can warn of a trajectory's energy whenever the search jumps to an unrelated structure. A real change of electronic state at a given structure shows against its single point, and is then listed as a doubt.", "states": "All of these are r²SCAN+rVV10's, unless a key names another method. An atom's number is its place in the cell, and a bonded neighbour is any atom within about 1.3 times the sum of the covalent radii, which at a saddle can be a mere contact. Energies count from the surface before the step, with any arriving gas far away. An imaginary wavenumber is from DFT's curvature along a direction that the optimiser's model gave, so its size is a lower limit. Where a molecule has no bound empty level, its LUMO is a state of its box. A d band's centre is taken from 10 eV below the Fermi level to 5 eV above. The dipole is the whole cell's, and is positive where its positive end is on top. Lists of vibrations hold the other atoms still, and so can give a smaller imaginary one. Positions are those of the molecule and the atoms that hold it, with the vacuum along +z."}, "known_errors": ["This method's transition states missed our check against measurements: r²SCAN+rVV10 put 18 of 19, mostly of small molecules on silicon and metals, lower against the gas than experiments do, and was off by 0.38 eV on average (76% of their mean size, or 3.7 decades in a rate at 250 °C), and rev-vdW-DF2 by 0.30 eV (59%). A second check judged r²SCAN+rVV10's mean errors by pass marks that we fixed beforehand. Its measurements are mostly of small molecules, and its desorptions mostly of weakly bound ones, near 200 K. The 55 free-energy barriers to desorption from metals were 22% off, mostly too high, which passes, but is no better than guessing one value for all (rev-vdW-DF2 was 30% off, mostly too low, and misses). Without Au and Ag r²SCAN+rVV10's error is 32%, which would miss. The 31 on bare oxides and graphite were 18% off, which passes (rev-vdW-DF2 was 29% off, and misses). The 20 prefactors of desorption were 1.5 decades off, mostly too high, which only just passes, but is no better than guessing one value for all. The 16 free-energy barriers to a first reaction on metals were 26% off, mostly too low, which misses (rev-vdW-DF2 was 26% off, mostly too low, and misses). The 14 free-energy barriers to a layer's decomposition on metals were 51% off, mostly too high, which misses, and is no better than guessing one value for all (rev-vdW-DF2 was 50% off, and misses). The worst was four times too high, in a perfect layer that left its fragments no free site, and 3 more layers gave no value. The 10 chances that a precursor reacts at a collision were 4.2 decades off, too high in 8, which misses, and is no better than guessing one value for all (rev-vdW-DF2 was 4.0 decades off, too high in 8, and misses). About half of those references are our estimates from the dose that saturates a face, whereas the calculation is for its best site. The 12 chances that H₂ or CH₄ reacts at a collision with a metal were 1.6 decades off, too high in 12, which passes (rev-vdW-DF2 was 1.0 decades off, too high in 10, and passes). The 43 full layers' densities were 27% off, which misses. On metals the outcome was right for 42 of 43 molecules that react on heating, and 18 of 27 that leave whole, which misses. Another 5 of its slowest cases hadn't ended. No rate was checked for a precursor of Mo, Ru or Hf, on a native oxide, or for any precursor on a layer.", "In r²SCAN+rVV10, 39 bound states moved by 0.02 eV on average (1% of the binding), and by 0.2 eV at most. The tops of 34 fastest reactions moved by 0.11 eV (11% of the barrier): four were lower by 0.1 to 0.5 eV, and three were higher, the worst by 0.8 and 1.2 eV. Once a slower reaction's top fell by 0.5 eV, which made it the fastest. Both searches share their potentials and their rules for sites, so they can miss the same path.", "Outside the rates, energies are electronic ones, extrapolated to no smearing, with no zero-point, thermal or entropy terms and no spin–orbit coupling. They hold for this slab and coverage, and the slab's size wasn't varied for this case.", "The face is one ideal slab, without steps, defects or impurities other than any that its description names, and it carries one such molecule in each cell.", "These are calculated steps on ideal slabs, and no forecast of whether or where a film grows, even where the methods agree. A rule that we built on such steps called 22 of 50 published cases of selective deposition rightly (44%), where always saying “no selectivity” gets 25."], "binding": {"value": {"quantity": "adsorption energy, which is negative where it binds. With its sign turned it's the barrier to desorption, if none lies in the way of adsorption", "eV": {"r²SCAN+rVV10": -1.09, "optB88-vdW": -0.39, "rev-vdW-DF2": -0.46, "RPBE": 1.53}, "agreement": "The slab's 3 methods with dispersion agree on the sign, and span 0.70 eV, or 64% of r²SCAN+rVV10's value. RPBE, without dispersion, has the opposite sign to r²SCAN+rVV10."}, "relaxed_poses_above_the_lowest_in_r²SCAN+rVV10_eV": "0.00, 0.01, 0.01, 0.03, 0.06, 0.07. These are the relaxations' own energies, before any search for a lower magnetic state.", "held_by": "1 bond between its O and the face's Cu and 3 bonds between its C and the face's Cu", "shortest_distances_Å": {"its O to the face's Cu": 2.02, "its C to the face's Cu": 2.16}, "its_most_stretched_bond": "O–C, by 6%", "states": {"the surface alone": {"bonded_neighbours_Å": {"Cu53": "9 Cu at 2.50 to 2.52", "Cu56": "9 Cu at 2.50 to 2.52"}, "bader_charges_e": {"Cu53": -0.03, "Cu56": -0.03}, "work_function_eV": 4.93, "d_band_centres_from_the_fermi_level_eV": {"Cu53": -2.64, "Cu56": -2.64}, "dipole_e_Å": 0.0}, "the free molecule": {"bonded_neighbours_Å": {"O65": "C66 1.21", "C67": "C72 1.39, C68 1.40, C66 1.47"}, "bader_charges_e": {"O65": -1.16, "C67": -0.03}, "homo_lumo_gap_eV": {"r²SCAN+rVV10": 3.49}}, "the bound molecule": {"bonded_neighbours_Å": {"Cu53": "C67 2.16, 9 Cu at 2.46 to 2.61", "Cu56": "O65 2.02, 9 Cu at 2.46 to 2.59", "O65": "C66 1.28, Cu56 2.02", "C67": "C72 1.43, C68 1.44, C66 1.44, Cu53 2.16"}, "bader_charges_e": {"Cu53": 0.1, "Cu56": 0.21, "O65": -1.18, "C67": -0.1, "sum over the atoms from the gas": -0.62}, "work_function_eV": 3.94, "dipole_e_Å": 0.49}}, "vibrations": {"method": "r²SCAN+rVV10, harmonic, with imaginary wavenumbers written as negative", "moving_atoms": "C7H6O", "zero_point_energy_less_the_reactants_eV": -0.07, "wavenumbers_per_cm": [3166, 3158, 3144, 3120, 3116, 2900, 1514, 1488, 1452, 1447, 1400, 1357, 1296, 1277, 1209, 1154, 1143, 1051, 993, 969, 919, 893, 842, 813, 802, 794, 734, 643, 620, 596, 477, 426, 414, 348, 225, 216, 192, 165, 126, 70, 59, 47]}, "positions_Å": "Cu49 -0.06 5.77 12.21; Cu53 2.55 5.83 12.14; Cu54 1.26 8.08 12.22; Cu56 3.78 3.59 12.26; O65 3.71 3.92 14.25; C66 3.60 5.19 14.28; C67 2.34 5.89 14.29; C68 1.11 5.15 14.28; C69 -0.12 5.83 14.42; C70 -0.16 7.24 14.47; C71 1.05 7.98 14.48; C72 2.28 7.32 14.39; H73 4.50 5.81 14.48; H74 1.16 4.08 14.42; H75 -1.02 5.26 14.60; H76 -1.10 7.74 14.67; H77 1.02 9.04 14.68; H78 3.20 7.87 14.52"}, "reactions": [{"sort": "scission of one of its C–H bonds", "equation": "benzaldehyde → C₇H₅O* + H*, by C–H scission", "reacting_bonds": {"where_the_path's_search_began": "at a C bonded to one C, one H and one O, over one Cu atom", "bonds_to_break": ["C66–H73"], "pairs_that_the_search_drew_together": ["H73–Cu60", "C66–Cu60"]}, "outcome": "One saddle was found on the path.", "values": [{"quantity": "barrier, from the bound molecule to the highest saddle", "eV": {"r²SCAN+rVV10": 1.07, "optB88-vdW": 0.73, "rev-vdW-DF2": 0.82, "RPBE": 0.36}, "agreement": "The slab's 3 methods with dispersion span 0.34 eV, or 32% of r²SCAN+rVV10's value."}, {"quantity": "energy of the highest saddle, from the reactants apart", "eV": {"r²SCAN+rVV10": -0.02, "optB88-vdW": 0.34, "rev-vdW-DF2": 0.36, "RPBE": 1.88}, "agreement": "The slab's 3 methods with dispersion lie on both sides of zero, and span 0.38 eV."}, {"quantity": "reaction energy with all the products on the surface, from the reactants apart", "eV": {"r²SCAN+rVV10": -0.54, "optB88-vdW": -0.05, "rev-vdW-DF2": -0.04, "RPBE": 1.4}, "agreement": "The slab's 3 methods with dispersion agree on the sign, and span 0.50 eV, or 93% of r²SCAN+rVV10's value. RPBE, without dispersion, has the opposite sign to r²SCAN+rVV10."}], "states": [{"state": "the path's start", "is": "a minimum", "energy_eV": -1.03, "lengths_Å": {"C66–H73": 1.11, "H73–Cu60": 2.43, "C66–Cu60": 2.72}, "bonded_neighbours_Å": {"Cu60": "9 Cu at 2.46 to 2.59", "C66": "H73 1.11, O65 1.28, C67 1.44", "H73": "C66 1.11"}, "bader_charges_e": {"Cu60": -0.01, "C66": 0.77, "H73": 0.02, "sum over the atoms from the gas": -0.6}, "work_function_eV": 3.94, "dipole_e_Å": 0.49, "other_bonds_since_the_reactants": "Cu52–C69, Cu61–O65, Cu63–C71 and Cu64–C67 formed"}, {"state": "the saddle", "is": "a saddle", "energy_eV": -0.02, "lengths_Å": {"C66–H73": 1.62, "H73–Cu60": 1.65, "C66–Cu60": 2.05}, "imaginary_wavenumber_per_cm": 835, "bonded_neighbours_Å": {"Cu60": "H73 1.65, C66 2.05, 9 Cu at 2.51 to 2.60", "C66": "O65 1.20, C67 1.49, Cu60 2.05", "H73": "Cu60 1.65"}, "bader_charges_e": {"Cu60": 0.12, "C66": 0.91, "H73": -0.15, "sum over the atoms from the gas": -0.31}, "work_function_eV": 4.27, "dipole_e_Å": 0.33}, {"state": "the path's end", "is": "a minimum", "energy_eV": -0.54, "lengths_Å": {"C66–H73": 2.94, "H73–Cu60": 1.72, "C66–Cu60": 2.02}, "bonded_neighbours_Å": {"Cu60": "H73 1.72, C66 2.02, 9 Cu at 2.49 to 2.65", "C66": "O65 1.25, C67 1.48, Cu60 2.02, Cu64 2.19", "H73": "Cu56 1.71, Cu60 1.72, Cu55 1.74"}, "bader_charges_e": {"Cu60": 0.22, "C66": 0.61, "H73": -0.3, "sum over the atoms from the gas": -0.76}, "work_function_eV": 4.17, "dipole_e_Å": 0.37, "other_bonds_since_the_reactants": "Cu55–H73, Cu56–H73, Cu61–O65 and Cu64–C66 formed"}], "vibrations_at_its_top": {"method": "r²SCAN+rVV10, harmonic, with imaginary wavenumbers written as negative", "moving_atoms": "C7H6O", "zero_point_energy_less_the_reactants_eV": -0.2, "wavenumbers_per_cm": [3183, 3170, 3158, 3155, 3134, 1721, 1588, 1575, 1490, 1450, 1358, 1319, 1301, 1193, 1179, 1161, 1088, 1037, 1003, 994, 961, 899, 831, 811, 753, 704, 683, 624, 611, 566, 467, 391, 365, 214, 174, 170, 95, 67, 56, 37, 31, -838]}, "positions_Å": {"the saddle": "Cu60 6.28 3.67 12.22; O65 5.95 4.62 14.92; C66 6.44 3.75 14.26; C67 7.58 2.88 14.65; C68 8.81 3.49 14.95; C69 9.93 2.70 15.21; C70 9.83 1.31 15.19; C71 8.60 0.70 14.95; C72 7.47 1.48 14.66; H73 5.41 2.88 13.36; H74 8.88 4.57 14.96; H75 10.88 3.17 15.41; H76 10.70 0.70 15.38; H77 8.51 -0.38 14.98; H78 6.50 1.01 14.54", "the path's end": "Cu55 5.01 1.46 12.17; Cu56 3.77 3.64 12.18; Cu60 6.31 3.60 12.34; Cu61 7.54 5.90 12.20; Cu64 8.79 3.64 12.14; O65 7.43 5.34 14.20; C66 7.53 4.13 13.87; C67 8.34 3.21 14.70; C68 9.50 3.72 15.32; C69 10.40 2.85 15.92; C70 10.13 1.48 15.94; C71 8.96 0.98 15.39; C72 8.07 1.84 14.76; H73 4.96 2.90 13.14; H74 9.70 4.78 15.26; H75 11.31 3.23 16.35; H76 10.85 0.80 16.40; H77 8.74 -0.08 15.43; H78 7.13 1.46 14.36"}}], "rates": {"about": "Rates are by transition-state theory, from each named method's energies on r²SCAN+rVV10's structures, with a value for each temperature. The spread is the range of the methods' logarithms. rev-vdW-DF2 and optB88-vdW are close kin, so their agreement shows little. Gases are ideal, with their translation, rigid rotation, symmetry number and spin. Calculated vibrations are r²SCAN+rVV10's harmonic ones, of the whole molecule and of the surface's light atoms that it engages. A small imaginary one counts as real, and any under 50 cm⁻¹ is raised to that. Every site is taken to cover 0.2 nm², to match the calculated one, to ignore its neighbours and to trap each molecule that strikes it while it's empty. Desorption follows from that by detailed balance. “At once” marks a constant over kT/h, about 10¹³ s⁻¹, where this theory fails and no spread is given. A reaction's rate is how fast an unreacted site is converted for good, if that were its only reaction. A product can fall back until its by-product leaves, or until a further step uses it up, which is assumed to take a second. Only the time that a site spends unreacted is counted, so a rate can exceed that step's. An H atom that splits off an arriving molecule on a metal is assumed not to return. The rate includes the wait for a molecule, so it can't exceed the collisions, and methods that all reach that limit may still differ on the barrier. Tunnelling, other conformers and a weakly bound molecule's free gliding are left out, so the spread isn't the whole error. These are single steps on an ideal face, and not rates of growth.", "celsius": [150, 250, 350, 450], "gas_pressure_Pa": 10, "log10_collisions_with_a_site_per_second": [4.4, 4.3, 4.3, 4.3], "the_whole_molecule": {"vibrations": "calculated", "entropy_of_adsorption_J_per_mol_K_at_250_C_and_1_bar": -187, "desorption": {"log10_prefactor_per_second_at_250_C": 17.9, "arrhenius_activation_energy_eV_at_250_C": {"r²SCAN+rVV10": 1.08}, "log10_rate_constant_per_second": {"r²SCAN+rVV10": [5.0, 7.5, 9.2, 10.3], "rev-vdW-DF2": [12.6, "at once", "at once", "at once"], "optB88-vdW": ["at once", "at once", "at once", "at once"]}}, "log10_share_of_sites_taken_if_it_did_not_react": {"r²SCAN+rVV10": [-0.7, -3.2, -4.9, -6.0], "rev-vdW-DF2": [-8.2, -9.3, -10.0, -10.5], "optB88-vdW": [-9.1, -10.0, -10.6, -11.0], "spread": [8.4, 6.8, 5.7, 5.0]}}, "reactions": [{"equation": "benzaldehyde → C₇H₅O* + H*, by C–H scission", "note": "By r²SCAN+rVV10 at 150 °C its H could return within a second, so its rate holds only if that H is carried off.", "vibrations": "calculated", "over_its_transition_state_from_the_bound_molecule": {"log10_prefactor_per_second_at_250_C": 14.1, "arrhenius_activation_energy_eV_at_250_C": {"r²SCAN+rVV10": 0.99, "rev-vdW-DF2": 0.74, "optB88-vdW": 0.65}, "log10_rate_constant_per_second": {"r²SCAN+rVV10": [2.3, 4.5, 6.0, 7.2], "rev-vdW-DF2": [5.3, 7.0, 8.1, 9.0], "optB88-vdW": [6.3, 7.8, 8.8, 9.6], "spread": [4.0, 3.3, 2.8, 2.4]}}, "log10_reverse_rate_constant_per_second": {"r²SCAN+rVV10": [7.6, 8.8, 9.6, 10.2], "rev-vdW-DF2": [9.1, 10.0, 10.6, 11.0], "optB88-vdW": [9.1, 10.0, 10.6, 11.0], "spread": [1.5, 1.2, 1.0, 0.8]}, "log10_chance_that_a_colliding_molecule_reacts_before_it_leaves": {"r²SCAN+rVV10": [-2.8, -3.0, -3.1, -3.2], "rev-vdW-DF2": [-7.3, -6.6, -6.2, -5.8], "optB88-vdW": [-7.1, -6.5, -6.1, -5.7], "spread": [4.5, 3.6, 3.1, 2.6]}, "log10_rate_per_site_per_second": {"r²SCAN+rVV10": [1.5, 1.3, 1.2, 1.1], "rev-vdW-DF2": [-2.9, -2.3, -1.9, -1.5], "optB88-vdW": [-2.7, -2.2, -1.8, -1.4], "spread": [4.4, 3.6, 3.1, 2.6]}}]}, "run_times": ["placing of the adsorbate's starts, by geometry alone: 3 s on 4 vCPUs (Intel Xeon).", "relaxations with a learned potential, and not DFT, 2 runs (78 atoms): 2 to 27 s each on one shared H100.", "anneals by molecular dynamics, and relaxations with a learned potential, and not DFT, 2 runs (78 atoms): 27 to 53 s each on one shared H100.", "search for poses with the learned potential PET-MAD-S 1.6.0 and D3 (78 atoms): 861 s on 16 vCPUs (AMD EPYC).", "r²SCAN+rVV10 relaxation, with the learned potential PET-MAD choosing the steps, 8 runs (64 to 78 atoms): 85 to 803 s each on 16 vCPUs (AMD EPYC, Intel Xeon).", "r²SCAN+rVV10 single point, with a search for lower electronic states, 6 runs (64 to 78 atoms): 797 to 1,065 s each on 16 vCPUs (AMD EPYC).", "r²SCAN+rVV10 relaxation of a molecule in the DFT code, with the learned potential PET-MAD choosing the steps (14 atoms): 24 s on 8 vCPUs (AMD EPYC).", "r²SCAN+rVV10 single point of a molecule in the DFT code, with a search for lower electronic states (14 atoms): 40 s on 8 vCPUs (AMD EPYC).", "search for the step's paths with the learned potential PET-MAD and D3(BJ) (78 atoms): 1,818 s on 16 vCPUs (AMD EPYC).", "r²SCAN+rVV10 search for saddles and their ends in the DFT code, with the learned potential PET-MAD choosing the steps (78 atoms): 4,157 s on 16 vCPUs (AMD EPYC).", "rev-vdW-DF2 single point of a molecule in the DFT code, with a search for lower electronic states (14 atoms): 34 s on 8 vCPUs (AMD EPYC).", "optB88-vdW single point of a molecule in the DFT code, with a search for lower electronic states (14 atoms): 40 s on 8 vCPUs (Intel Xeon).", "RPBE single point of a molecule in the DFT code, with a search for lower electronic states (14 atoms): 19 s on 8 vCPUs (AMD EPYC).", "rev-vdW-DF2 single point, with a search for lower electronic states, 2 runs (64 to 78 atoms): 259 to 549 s each on 16 vCPUs (AMD EPYC, Intel Xeon).", "optB88-vdW single point, with a search for lower electronic states, 2 runs (64 to 78 atoms): 250 to 513 s each on 16 vCPUs (AMD EPYC).", "RPBE single point, with a search for lower electronic states, 2 runs (64 to 78 atoms): 344 to 456 s each on 16 vCPUs (AMD EPYC, Intel Xeon).", "rev-vdW-DF2 single points on 3 structures in the DFT code, with a search for lower electronic states (78 atoms): 1,310 s on 16 vCPUs (AMD EPYC).", "optB88-vdW single points on 3 structures in the DFT code, with a search for lower electronic states (78 atoms): 1,415 s on 16 vCPUs (AMD EPYC).", "RPBE single points on 3 structures in the DFT code, with a search for lower electronic states (78 atoms): 1,251 s on 16 vCPUs (AMD EPYC).", "r²SCAN+rVV10 force constants by finite differences in the DFT code, 3 runs (78 atoms): 4,895 to 4,945 s each on 16 vCPUs (AMD EPYC).", "r²SCAN+rVV10 force constants by finite differences in the DFT code (14 atoms): 543 s on 8 vCPUs (AMD EPYC)."]}